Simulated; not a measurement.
{"property": "adsorption energy", "adsorbate": "SiF4", "adsorbate_name": "silicon tetrafluoride", "adsorbate_formula": "F4Si", "surface": "a free sheet of graphene", "series": ["Adsorption of the compounds SiX4 on a free sheet of graphene, changing the ligands", "Adsorption of SiF4 on layered materials, changing the material"], "definition": "The energy of the slab with one adsorbate, less those of the relaxed clean slab and the free adsorbate, so that a negative one means binding. It has no zero-point, thermal or spin–orbit term.", "method": "Plane-wave PAW DFT, with a dipole correction and Gaussian smearing of 0.2 eV, extrapolated to none. r²SCAN+rVV10 relaxed the slabs at a cutoff of 570 eV with a shifted 3×3 mesh. rev-vdW-DF2 and RPBE-D3 are self-consistent single points on those structures, at 510 eV. D3 is the dftd3 library's, with zero damping for RPBE. The free adsorbate is in a box, at Γ with 0.01 eV of smearing. The DFT code's cutoffs are the middle of a smooth edge, and its single points have its search for lower electronic states. The slab's runs have no spin.", "slab": "The sheet has the bulk crystal's lattice, and one atom is held so that it can't drift. Its cell has 50 C, and one adsorbate on one side, which is 0.77 per nm².", "search": "The learned potential PET-MAD with D3 and another learned potential proposed poses from 208 starts and 48 further moves. DFT took a few steps in 8 trials, and went on to relax 4. The search was for the whole molecule, and didn't look for its reactions, whose products may lie much lower. Starts were put in contact, so a barrier may lie between the gas and a structure here.", "known_errors": "Against 9 measured energies of hydrocarbons, N₂ and CO on graphite or graphene, r²SCAN+rVV10 passed our check. It missed them by 0.01 eV on average (3% of their mean), and changes between like cases by 0.02 eV (7%). The other methods' errors in the energies were 6% in rev-vdW-DF2 and 6% in RPBE-D3. None of those adsorbates had F or Si, so this case counts as unchecked. In 76 adsorptions of molecules on silicon and, less often, its oxide and nitride, mostly weak ones, the mean differences from our values corrected to CCSD(T) were 8% (0.05 eV) for r²SCAN+rVV10, 10% for rev-vdW-DF2, 12% for ωB97M-V, 15% for RPBE-D3 and 17% for HSE06-D3. In 70 random cases, two searches that were at least as thorough as this one differed by over 0.05 eV in five (by up to 1.2 eV, or about 50%), and in a sixth only one of them found a minimum with the molecule whole. So a lower structure is missed in a few per cent or more. In 25 cases, 1.3 to 2 times the area moved the energy by 0.02 eV on average (1%), and 0.19 at most. In 27 cases on nine crystalline faces, a slab half as thick again moved it by 0.01 eV on average (1%) and 0.08 at most, but on rutile TiO₂(110) the thickness moved it by up to 0.3 eV (12%).", "adsorption_energy_eV": {"r²SCAN+rVV10": -0.26, "rev-vdW-DF2": -0.21, "RPBE-D3": -0.2}, "agreement": "The 3 functionals agree on the sign. They span 0.06 eV, or 23% of r²SCAN+rVV10's value.", "in_r²SCAN+rVV10": {"geometry": {"about": "A bond here is a distance within 0.4 Å of the sum of two covalent radii, or 0.3 Å with H.", "binding": "No atom of it is within bonding distance of the surface, and it has no ordinary hydrogen bond.", "pair_that_comes_nearest_to_a_bond_ang": {"adsorbate Si to surface C": 3.52}, "height_of_its_lowest_F_over_the_outermost_C_ang": 3.0, "its_most_changed_bonds_free_and_adsorbed_ang": {"Si–F": [[1.559, 1.56], [1.559, 1.56], [1.559, 1.56], [1.559, 1.56]]}, "largest_move_in_the_slab_but_for_H_ang": {"C": 0.01}, "shortest_distance_to_its_periodic_images_ang": 9.72}, "parts_of_the_energy_eV": {"straining_the_slab": 0.0, "straining_the_adsorbate": 0.0, "joining_the_two_in_those_shapes": -0.26}, "rVV10's_term_within_the_whole_eV": -0.16, "bader_charges_e": {"net_on_the_adsorbate's_atoms": -0.02}, "dipole_of_the_free_adsorbate_debye": 0.0, "work_function_clean_and_covered_eV": [4.27, 4.29], "vibrations": {"about": "Harmonic and unscaled. The slab is fixed. Modes against the surface are rough, and those under 100 cm⁻¹ aren't listed.", "free_per_cm": [1028, 1026, 1025, 790, 381, 380, 380, 260, 259], "adsorbed_per_cm": [1022, 1020, 1020, 788, 379, 379, 373, 261, 261], "change_of_zero_point_energy_on_adsorption_eV": 0.01}, "structure": {"about": "In Å, from the slab's nearest atom, with z along the outward normal.", "cell_ang": [[12.274, 0.0, 0.0], [-6.137, 10.629, 0.0], [0.0, 0.0, 17.0]], "adsorbate": ["Si -2.45 1.41 3.52", "F -1.17 0.68 3.01", "F -2.45 1.41 5.08", "F -2.46 2.88 3.01", "F -3.72 0.67 3.01"], "nearest_atoms_of_the_slab": ["C 0.00 0.00 0.00", "C -4.91 0.00 0.00", "C -2.46 4.25 0.00", "C -3.68 -0.71 0.00", "C 0.00 1.42 0.00", "C -1.23 -0.71 0.00", "C -3.68 3.54 0.00", "C -1.23 3.54 0.00", "C -4.91 1.42 0.00", "C -2.46 0.00 0.00", "C -3.68 2.13 0.00", "C -1.23 2.13 0.00", "C -2.46 1.42 0.00"]}}, "orbital_levels_from_the_vacuum_eV": {"about": "An empty level within 1.2 eV of the vacuum is left out.", "r²SCAN+rVV10": {"free_adsorbate": {"highest_filled": -11.15}}}, "runs_below": "They are those on the slab with its adsorbate, and any that ran out of memory. The references' had like inputs, and are left out with their warnings. The first steps were stopped after six on purpose, which the DFT code can call a failure.", "run_times": ["relaxations with a learned potential, and not DFT (55 atoms): 13 s on one shared H100.", "search for poses with the learned potential PET-MAD-S 1.6.0 and D3 (55 atoms): 918 s on 16 vCPUs (AMD EPYC).", "r²SCAN+rVV10 first steps from several poses in the DFT code, 2 runs (55 atoms): 329 to 526 s each on 8 vCPUs (AMD EPYC, Intel Xeon).", "r²SCAN+rVV10 relaxation, 4 runs (55 atoms): 205 to 285 s each on 8 vCPUs (AMD EPYC, Intel Xeon).", "r²SCAN+rVV10 forces at displaced structures, for vibrations, in the DFT code (55 atoms): 1,146 s on 8 vCPUs (Intel Xeon).", "r²SCAN+rVV10 single point (55 atoms): 109 s on 8 vCPUs (Intel Xeon).", "rev-vdW-DF2 and RPBE single points (55 atoms): 46 s on 8 vCPUs (Intel Xeon)."]}